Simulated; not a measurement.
{"formula": "Ca2AlO3Br", "space_group": "P4/nmm", "property": "band gap", "method": {"name": "HSE06, without phonons or spin–orbit coupling, but for the values that name the coupling", "program": "dft", "known_error": "In our tests on crystals other than halides to which it gave 4 to 6 eV, HSE06 missed 14 measured band gaps by 0.4 eV on average, nearly always too narrow, and 28 edges of absorption by as much, either way."}, "values": {"band_gap_eV": 5.77, "gap_type": "indirect", "valence_top_at": "M", "conduction_bottom_at": "Γ", "least_direct_gap_eV": 6.3, "least_direct_gap_at": "Γ", "band_gap_with_spin_orbit_eV": 5.77}, "structure": {"origin_choice": 2, "cell": {"a": 3.68, "c": 15.003}, "sites": [["Ca", "2c", 0.25, 0.25, 0.0831], ["Ca", "2c", 0.25, 0.25, 0.3076], ["Al", "2c", 0.25, 0.25, 0.8136], ["O", "2c", 0.25, 0.25, 0.9331], ["O", "4f", 0.75, 0.25, 0.2081], ["Br", "2c", 0.25, 0.25, 0.5968]], "relaxed_in": "r²SCAN+rVV10", "starting_structure": "a calculated one, made by putting other elements into a structure from the Materials Project or the Crystallography Open Database and relaxing it with the learned potential PET-OMat"}, "ground_state": {"method": "r²SCAN+rVV10", "program": "dft", "energy_above_hull_meV_per_atom": 0, "band_gap_eV": 4.56, "magnetic_order": "none"}, "notes_on_the_results": {"notes": ["Spin–orbit coupling doesn't change the gap in r²SCAN on this structure, and so is taken not to change HSE06's."]}, "run_times": {"this_property": ["HSE06 single point with band energies (14 atoms, 36 k-points, bands at 2 k-points): 21 s on 16 vCPUs (Intel Xeon).", "r²SCAN single point, 2 runs (14 atoms): 11 s (50 k-points) and 21 s (196 k-points) on 4 vCPUs (Intel Xeon).", "r²SCAN single point with band energies, 2 runs (14 atoms, 50 k-points): 12 s (bands at 11 k-points) and 24 s (bands at 41 k-points) on 4 vCPUs (Intel Xeon).", "r²SCAN+SOC single point with band energies (14 atoms, 50 k-points, with a search for the band edges over many further k-points): 17 s on 16 vCPUs (Intel Xeon).", "Together these used 15 vCPU-minutes.", "Of these, the runs added for a study of the band edges with spin–orbit coupling (methods run: r²SCAN, r²SCAN+SOC) used 9.1 vCPU-minutes.", "A calculation may also rest on runs that weren't added for it."]}}